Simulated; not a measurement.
{"what": "The passage of one Au atom through monolayer 1T-ZrS₂ with two S vacancies, one in each face and as close as they can be.", "series": ["Metals through monolayer 1T-ZrS₂ with two S vacancies, one in each face and as close as they can be (the metal changes)", "Au through openings in monolayer 1T-ZrS₂ (the opening changes)", "Au through sheets with two chalcogen vacancies, one in each face and as close as they can be (the sheet changes)"], "method": "Plane-wave PAW DFT in our DFT code, with a smooth cutoff about 420 eV, Gaussian smearing of 0.01 eV, a dipole correction and a search for lower electronic states at each minimum and top. Structures, and every value that names no other method, are from r²SCAN+rVV10 on Γ alone, at its own lattice constant. The values of HSE06+rVV10, rev-vdW-DF2, RPBE are single points at those structures, and not their own minima or saddles. HSE06's rVV10 has our DFT code's own fitted damping. RPBE has no dispersion. Each value under energies includes the change that r²SCAN+rVV10 gave on a Γ-centred 3×3 k-mesh. The periodic cell is neutral, with one guest, and the sheet free-standing, with no substrate, metal film or field. Energies are static, with no zero-point or thermal terms, and with collinear spin and no spin–orbit coupling.", "search": "The learned potential PET-MAD-S 1.6 proposed the structures: it dropped the atom on up to ten spots of each face (or of one, where they're alike) and put it at 16 random places in the sheet, all within 3.4 Å of the defect's middle, and relaxed 6 ways through, of which 1 had its minima relaxed in DFT. The minima and tops given here were then relaxed in r²SCAN+rVV10, with every atom free and the cell fixed, the tops by a climbing elastic band. The atom was also dropped into the widest channel in r²SCAN+rVV10 itself. The path is the lowest over all those hops, which may be joined through copies by symmetry. Hops that looked far lower than the highest weren't climbed. No path was tried on which the atom stays behind in place of one of the sheet's, so a lower route may exist.", "lab_check": "The barriers are unchecked, as we found no measured one for a metal's passage through a known opening. Against related measurements, mostly on supported sheets or bulk crystals, r²SCAN+rVV10 missed two of our marks. Taking a top under the free atom's energy plus 0.3 eV as passable, it gave 4 of 5 reported outcomes (3 of them inferred with DFT's help), but not the only one that was blocked, Au at bilayer silica. For K on graphene it gave a binding 46% (0.46 eV) stronger, and a height just over 7% lower, than those on graphite, against marks of 25% and 7%. It met our marks on 6 bond lengths in graphene's holes (1.2% off on average; 4 are EXAFS fits of N-doped carbon powders) and on adatoms' sites and magnetism (5 of 6 right, but not Co's site).", "known_errors": "The search can miss a lower path or minimum. A second one, with other random starts and twice the effort, moved 5 of 58 random cases' barriers by over 0.1 eV: one down by 0.4 eV (53%), and four up by 8 to 14%. Another learned potential led DFT to a barrier over 0.1 eV lower in 2 of 27 (by 4 to 5%), and to such a deeper minimum in 1 of 28 (by 7% of its binding). Cells about twice as large moved 10 barriers by 0.05 eV on average (1.5% of their mean, but 45% of the smallest), and their binding energies by up to 7%, though the cases that depend most on the k-mesh weren't among them. In 4 cases VASP, on the same structures, differed by up to 0.02 eV in the barrier (at most 8%) and up to 0.13 eV in the binding energy (29% of that one).", "definitions": "A minimum counts if the guest has pulled none of the sheet's atoms from its place and lies within 4.2 Å of the defect's axis, or else only where no other was found. A landing is the lowest such one that an atom dropped from that side relaxed into, which can lie within the sheet, or at which the proposed paths stopped at over 1.9 Å from the middle on that side, if the way from there has the same top. A barrier is the path's top over that landing, so it leaves out the energy to get away again afterwards. The binding energy is the free atom's and the empty sheet's, less that of the deepest minimum that counts, which needn't lie on the path. A height is over the sheet's middle plane, as that lies about the atom. The solid metal is fcc Au.", "empty_sheet": {"cell": "Zr16S30", "unstrained_lattice_constant_A": 3.678, "faces_are_alike": true, "widest_straight_channel_radius_to_the_nuclei_A": 2.24, "cell_moment_muB": {"r²SCAN+rVV10": 2.0, "HSE06+rVV10": 2.0, "rev-vdW-DF2": 2.0, "RPBE": 2.0}, "about_the_moments": "On the finer k-mesh r²SCAN+rVV10 gives the cell 2.22 μB, so these moments, and the splitting of any levels, come partly from the coarser one.", "highest_filled_and_lowest_empty_level_from_the_upper_vacuum_eV": {"r²SCAN+rVV10": [-5.22, -5.12], "HSE06+rVV10": [-5.25, -4.98]}, "about": "This is the lowest form that was found from starts near the plain cut. One whose atoms have hopped to other sites could be lower.", "largest_move_as_the_opening_relaxed_A": 0.41}, "free_atom_moment_muB": {"r²SCAN+rVV10": 1.0, "HSE06+rVV10": 1.0, "rev-vdW-DF2": 1.0, "RPBE": 1.0}, "outcome": "In r²SCAN+rVV10 the opening holds the atom 2.8 eV more tightly than the perfect sheet does, so getting away costs more than passing.", "energies": {"barrier_from_above_eV": {"r²SCAN+rVV10": 1.27, "HSE06+rVV10": 1.17, "rev-vdW-DF2": 1.24, "RPBE": 1.41}, "binding_energy_eV": {"r²SCAN+rVV10": 4.42, "HSE06+rVV10": 4.11, "rev-vdW-DF2": 4.14, "RPBE": 3.21}, "top_over_the_free_atom_eV": {"r²SCAN+rVV10": -3.15, "HSE06+rVV10": -2.94, "rev-vdW-DF2": -2.9, "RPBE": -1.8}, "deepest_minimum_over_the_solid_metal_eV": {"r²SCAN+rVV10": -0.6}, "top_over_the_solid_metal_eV": {"r²SCAN+rVV10": 0.67}, "deepest_minimum_over_an_adatom_on_the_perfect_sheet_eV": {"r²SCAN+rVV10": -2.75, "HSE06+rVV10": -2.62, "rev-vdW-DF2": -2.62, "RPBE": -2.53}, "top_over_an_adatom_on_the_perfect_sheet_eV": {"r²SCAN+rVV10": -1.48, "HSE06+rVV10": -1.45, "rev-vdW-DF2": -1.38, "RPBE": -1.12}}, "agreement": {"barrier_from_above": "The 4 functionals span 0.24 eV (19% of r²SCAN+rVV10's value), and agree on the sign.", "binding_energy": "The 4 functionals span 1.21 eV (27% of r²SCAN+rVV10's value), and agree on the sign.", "top_over_the_free_atom": "The 4 functionals span 1.35 eV (43% of r²SCAN+rVV10's value), and agree on the sign."}, "rates": {"about": "log₁₀ of the passages a second of an atom at the upper landing, by Arrhenius's law with an assumed, and not calculated, attempt frequency of 10¹³ per second. It leaves out getting away on the far side, and the atom's leaving by easier ways.", "at_100_C": {"r²SCAN+rVV10": -4.2, "HSE06+rVV10": -2.8, "rev-vdW-DF2": -3.7, "RPBE": -6.0, "spread_in_decades": 3.2}, "at_400_C": {"r²SCAN+rVV10": 3.5, "HSE06+rVV10": 4.2, "rev-vdW-DF2": 3.7, "RPBE": 2.4, "spread_in_decades": 1.8}}, "landing_from_above": {"height_A": 1.56, "nearest_neighbours_A": {"Zr": [2.81, 2.81, 2.87]}, "guest_hirshfeld_moment_muB": 0.02, "guest_bader_charge_e": -0.62, "largest_move_of_a_sheet_atom_A": 0.22, "cell_moment_muB": {"r²SCAN+rVV10": 1.0, "HSE06+rVV10": 1.0, "rev-vdW-DF2": 1.0, "RPBE": 1.0}, "highest_filled_and_lowest_empty_level_from_the_upper_vacuum_eV": {"r²SCAN+rVV10": [-5.16, -5.05], "HSE06+rVV10": [-5.19, -4.89]}}, "top_of_the_path": {"height_A": -0.05, "nearest_neighbours_A": {"Zr": [2.59, 2.59, 2.75]}, "guest_hirshfeld_moment_muB": 0.01, "guest_bader_charge_e": -0.69, "largest_move_of_a_sheet_atom_A": 0.32, "cell_moment_muB": {"r²SCAN+rVV10": 1.0, "HSE06+rVV10": 1.0, "rev-vdW-DF2": 1.0, "RPBE": 1.0}, "highest_filled_and_lowest_empty_level_from_the_upper_vacuum_eV": {"r²SCAN+rVV10": [-5.31, -5.15], "HSE06+rVV10": [-5.35, -5.0]}, "energy_of_bending_the_sheet_alone_eV": 0.56}, "path": {"about": "From above to below, in r²SCAN+rVV10, without the finer mesh. Energies count from the landing from above, and the images' include the smearing's entropy.", "steps": [{"minimum_eV": 0.0, "height_A": 1.56, "nearest_neighbours_A": {"Zr": [2.81, 2.81, 2.87]}}, {"hop": "climbed", "top_eV": 1.31, "images_height_A": [1.56, 1.36, 1.19, 0.74, -0.05, -0.68, -1.24, -1.56], "images_eV": [0.0, 0.2, 0.54, 0.83, 1.31, 0.84, 0.19, 0.0], "images_cell_moment_muB": [1.0, 1.0, 1.0, 1.0, 1.0, 1.0, 1.0, 1.0]}, {"minimum_eV": 0.0, "height_A": -1.56, "nearest_neighbours_A": {"Zr": [2.81, 2.81, 2.87]}}], "crosses_this_far_from_the_axis_A": 0.8}, "structures": {"about": "Cartesian positions in Å, from r²SCAN+rVV10, of the guest and of 24 of the sheet's atoms about its way.", "cell": [[14.714, 0.0, 0.0], [-7.357, 12.742, 0.0], [0.0, 0.0, 17.0]], "empty": ["Zr -1.08 1.88 0.00", "Zr -2.81 4.87 0.00", "S -0.90 3.76 1.49", "S -2.80 2.66 -1.49", "Zr 2.81 -4.87 0.00", "Zr 1.08 -1.88 0.00", "S 2.80 -2.66 1.49", "S 0.90 -3.76 -1.49", "Zr 3.03 1.75 -0.27", "S 4.54 0.57 1.35", "S 2.62 -0.50 -1.39", "Zr 0.93 4.80 -0.05", "S 2.76 3.65 1.35", "S 0.88 2.52 -1.39", "Zr 4.62 -1.59 -0.05", "S -4.75 -2.74 1.58", "Zr -4.62 1.59 0.05", "S -2.62 0.50 1.38", "S -4.54 -0.57 -1.35", "S -4.58 3.71 1.49", "Zr -0.93 -4.80 0.05", "Zr -3.03 -1.75 0.27", "S -0.88 -2.52 1.39", "S -2.76 -3.65 -1.35"], "landing_from_above": ["Au 0.87 0.50 1.56", "Zr -1.02 1.96 0.08", "Zr -2.82 4.88 -0.04", "S -0.91 3.84 1.53", "S -2.78 2.66 -1.47", "Zr 2.82 -4.88 -0.04", "Zr 1.19 -1.86 0.08", "S 2.87 -2.71 1.53", "S 0.91 -3.74 -1.47", "Zr 2.87 1.66 -0.13", "S 4.56 0.53 1.40", "S 2.68 -0.55 -1.42", "Zr 0.94 4.84 -0.07", "S 2.74 3.68 1.40", "S 0.87 2.59 -1.42", "Zr 4.66 -1.60 -0.07", "S -4.75 -2.74 1.59", "Zr -4.62 1.60 0.02", "S -2.61 0.51 1.36", "S -4.53 -0.57 -1.36", "S -4.58 3.72 1.46", "Zr -0.92 -4.80 0.02", "Zr -3.05 -1.76 0.26", "S -0.87 -2.52 1.36", "S -2.76 -3.64 -1.36"], "top_of_the_path": ["Au -0.67 -0.39 -0.05", "Zr -1.18 2.16 -0.11", "Zr -2.85 4.95 0.00", "S -0.92 3.89 1.52", "S -2.95 2.79 -1.59", "Zr 2.86 -4.95 0.00", "Zr 1.28 -2.10 -0.11", "S 2.91 -2.74 1.52", "S 0.95 -3.95 -1.59", "Zr 2.97 1.72 -0.29", "S 4.50 0.57 1.36", "S 2.72 -0.56 -1.42", "Zr 0.94 4.86 -0.01", "S 2.75 3.61 1.36", "S 0.88 2.63 -1.42", "Zr 4.68 -1.61 -0.01", "S -4.76 -2.75 1.66", "Zr -4.66 1.62 -0.03", "S -2.73 0.67 1.39", "S -4.52 -0.60 -1.31", "S -4.62 3.72 1.45", "Zr -0.92 -4.85 -0.03", "Zr -3.02 -1.74 0.35", "S -0.78 -2.69 1.39", "S -2.78 -3.61 -1.31"]}, "run_times": ["relaxation with r²SCAN+rVV10 in our DFT code (3 atoms): 7 s on 8 vCPUs (AMD EPYC).", "starting structures, relaxed by the learned potential PET-MAD-S 1.6 (46 atoms): 48 s on 4 vCPUs (AMD EPYC).", "r²SCAN+rVV10 relaxations in our DFT code, with searches for lower electronic states, 19 runs (46 to 47 atoms): 139 to 474 s each on 16 vCPUs (AMD EPYC).", "a search for resting places and paths, by the learned potential PET-MAD-S 1.6 (47 atoms): 426 s on 8 vCPUs (AMD EPYC).", "r²SCAN+rVV10 climbing elastic band in our DFT code, with a search for lower electronic states at its top (47 atoms): 520 s on 16 vCPUs (AMD EPYC).", "single points in our DFT code, with searches for lower electronic states, by r²SCAN+rVV10, rev-vdW-DF2, RPBE, 4 runs (1 to 47 atoms): 47 to 819 s each on 16 vCPUs (AMD EPYC).", "HSE06+rVV10 single point in our DFT code, started from r²SCAN+rVV10's, with searches for lower electronic states, 4 runs (1 to 47 atoms): 10 to 52 s each on one H200.", "single points in our DFT code, with searches for lower electronic states, by r²SCAN+rVV10 (46 atoms): 182 s on 16 vCPUs (AMD EPYC).", "r²SCAN+rVV10 relaxation of the solid metal in our DFT code (1 atoms): 17 s on 8 vCPUs (AMD EPYC)."]}